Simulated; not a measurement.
{"formula": "SiSe", "space_group": "Cmc2_1", "property": "one free layer's structure and bands, and the energy to peel it off the crystal", "method": {"name": "r²SCAN+rVV10, with HSE06 for the gap that is marked so", "program": "dft", "known_error": "In our tests its exfoliation energies lay within the wide scatter of measurements for three crystals and 35% under the one measurement for a fourth, the gaps of 11 monolayers were on average a fifth narrower than tunnelling spectra give on a substrate (which itself narrows them), and the ionisation energies of three dichalcogenides were within 0.15 eV of the usual values on a substrate, so that with the narrow gaps their affinities came out 0.4 to 0.6 eV too large, while wide-gap BN's ionisation energy was 1.5 eV too small. Those tests were all without HSE06."}, "notes": ["X lies along the layer's a, and Y along its b.", "The layer's values leave out spin–orbit coupling.", "The shortest contact between the crystal's layers is Se–Se.", "The layer was relaxed with about 14 Å of vacuum between its images, keeping its symmetry, and wasn't tested for distortions or unstable vibrations. Its cell is converged to about 0.3% by its stress, with any steps made between relaxations in fixed cells.", "The space group and the ground state are the bulk crystal's, as are the sizes of the errors in the later notes, though their warnings about the method hold for the layer too."], "caution": "Some of these results are doubtful; see the notes after them.", "structure": {"free_layer": {"layer_group_in_its_standard_setting": "pm2_1b", "cell": {"a": 3.495, "b": 3.968, "gamma": 90.0}, "columns": ["element", "x", "y", "height_Å"], "atoms": [["Si", 0.0, 0.224, -0.641], ["Si", 0.0, 0.724, 0.641], ["Se", 0.5, 0.276, -2.117], ["Se", 0.5, 0.776, 2.117]], "relaxed_in": "r²SCAN+rVV10"}, "bulk_crystal": {"cell": {"a": 3.506, "b": 14.032, "c": 3.967}, "sites": [["Si", "4a", 0, 0.0457, 0], ["Se", "4a", 0, 0.3493, 0.4433]], "relaxed_in": "r²SCAN+rVV10", "starting_structure": "a calculated one from the Alexandria database"}}, "values": {"exfoliation_energy_meV_per_Å2": 16.8, "exfoliation_energy_meV_per_atom": 58, "layer_band_gap_eV": 0.82, "layer_gap_is_direct": null, "layer_least_direct_gap_eV": 0.83, "layer_least_direct_gap_at": "Γ", "layer_band_gap_hse06_eV": 1.24, "layer_ionisation_energy_eV": 4.98, "layer_electron_affinity_eV": 4.16, "layer_magnetic_order": "none", "layer_thickness_between_outermost_nuclei_Å": 4.23, "layer_strain_when_freed_percent": {"least": -0.3, "greatest": 0.0}, "layer_spacing_in_the_crystal_Å": 7.02, "shortest_contact_between_layers_Å": 3.84}, "ground_state": {"method": "r²SCAN+rVV10", "program": "dft", "energy_above_hull_meV_per_atom": 47, "magnetic_order": "none"}, "notes_on_the_results": {"notes": ["The layer's gap comes out indirect, with its valence top at a point 0.2 of the way from Γ to X and its conduction bottom at Γ, but by under 0.1 eV, too little for the method to settle.", "In HSE06, by the DFT code, at the same positions and without spin–orbit coupling, the layer's gap is 1.24 eV, direct or nearly so. The crystal's gap in HSE06 is 1.02 eV.", "The remaining notes are on the crystal's structure and ground state.", "At its size, the gap in r²SCAN+rVV10 is typically 20 to 40% too narrow, by our tests, and can be under half the real one."]}, "run_times": {"this_property": ["r²SCAN+rVV10 single point, 5 runs (4 atoms): from 7 s (72 k-points, cell with vacuum) to 18 s (432 k-points) on 4 vCPUs, summing to 61 s.", "r²SCAN+rVV10 relaxation in a fixed cell, 4 runs (4 atoms, 72 k-points, cell with vacuum): from 11 s to 15 s (both of those: 4 steps) on 4 vCPUs (AMD EPYC), summing to 52 s.", "r²SCAN+rVV10 single point with band energies, 2 runs (4 atoms, 72 k-points, cell with vacuum): 14 s (bands at 22 k-points) and 24 s (bands at 117 k-points) on 4 vCPUs.", "HSE06 single point with band energies, 2 runs (4 atoms): 15 s (189 k-points, bands at 3 k-points) and 17 s (70 k-points, bands at 2 k-points) on 16 vCPUs (AMD EPYC).", "Together these used 19 vCPU-minutes."]}}